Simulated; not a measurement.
{"formula": "C5H4ClNO", "space_group": "Fdd2", "property": "effective masses", "method": {"name": "r²SCAN+rVV10 without spin–orbit coupling or phonons, as the bare bands' conductivity masses, averaged over each edge's carriers at 300 K", "program": "The DFT code and BoltzTraP2 26.3.1"}, "notes": ["A carrier's mass is the harmonic mean over directions.", "The distance to the next band is the least at one k-point, among the states within 0.1 eV of the edge.", "A density-of-states mass gives the effective density of states at 300 K, and can lie under the conductivity mass where a band isn't parabolic.", "Values are capped at 50 mₑ. A heavier mass is only rough, and the interpolation's noise can make it far too light.", "Coordinates of k are in the reciprocal axes of the conventional cell.", "The remaining notes are on the crystal's structure and ground state.", "In a crystal of molecules, the gap in r²SCAN+rVV10 was typically 35 to 45% narrower than by G₀W₀ in our tests."], "caution": "Some of these results are doubtful; see the notes after them.", "values": {"electron_mass_mₑ": 2.8, "electron_masses_by_direction_mₑ": {"along c": 1.9, "along a": 1.9, "along b": "over 50"}, "electron_density_of_states_mass_mₑ": 5.2, "effective_density_of_conduction_states_at_300_K_per_cm3": 2.9e+20, "conduction_bottom_at": "zone-boundary point k = (0.5, 0.5, 0.5)", "distance_to_the_next_conduction_band_eV": 0.0, "hole_mass_mₑ": 19, "hole_masses_by_direction_mₑ": {"along c": 10, "along b": 32, "along a": 37}, "hole_density_of_states_mass_mₑ": 17, "effective_density_of_valence_states_at_300_K_per_cm3": 1.7e+21, "valence_top_at": "near k = (0, 0.17, 0.25)", "distance_to_the_next_valence_band_eV": 0.0}, "structure": {"cell": {"a": 22.896, "b": 25.081, "c": 3.642}, "sites": [["C", "16b", 0.0417, 0.1976, -0.0094], ["C", "16b", 0.0643, 0.1157, 0.2278], ["C", "16b", 0.0995, 0.2135, 0.0019], ["C", "16b", 0.1089, 0.4281, 0.3825], ["C", "16b", 0.1243, 0.1273, 0.25], ["H", "16b", 0.0072, 0.2233, 0.8889], ["H", "16b", 0.0472, 0.3522, 0.6206], ["H", "16b", 0.0631, 0.4392, 0.3971], ["H", "16b", 0.1117, 0.253, 0.9097], ["O", "16b", 0.0896, 0.3407, 0.6329], ["N", "16b", 0.0247, 0.1492, 0.104], ["Cl", "16b", 0.0402, 0.0535, 0.37]], "relaxed_in": "r²SCAN+rVV10", "starting_structure": "a measured one from the Crystallography Open Database"}, "ground_state": {"method": "r²SCAN+rVV10", "program": "dft", "energy_above_hull_meV_per_atom": 316, "magnetic_order": "none"}, "notes_on_the_results": {"notes": ["Electrons, whose edge lies at the zone-boundary point k = (0.5, 0.5, 0.5): 1.85 mₑ along c, 1.95 along a and over 440 along b, with a harmonic mean of 2.85. Their density-of-states mass, with all bands and valleys, is 5.17 mₑ. At the edge's own wavevector, the next band lies 0.14 eV higher. Among the states within 0.1 eV of the edge, that vertical distance falls to zero.", "The remaining notes are on the crystal's structure and ground state.", "Its volume ends 6% smaller than in the measured structure from which it began. The calculation leaves out thermal and zero-point expansion."], "on_the_method": {"known_error": "We have no test on crystals of molecules or on bands as narrow as its holes', whose masses depend strongly on the functional, and whose real carriers often hop as small polarons."}}, "run_times": {"this_property": ["r²SCAN+rVV10 single point with band energies, 7 runs (48 atoms, 20 k-points): from 17 s (bands at 2 k-points) to 2.8 min (bands at 320 k-points) on 16 vCPUs, summing to 8.2 min.", "BoltzTraP2, band interpolation and Boltzmann transport (48 atoms, 8 bands, 405 irreducible k-points): 7 s on 4 vCPUs (AMD EPYC).", "Together these used 2.2 vCPU-hours."]}}